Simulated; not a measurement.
{"formula": "CaMg2Bi2", "space_group": "P-3m1", "property": "band gap under pressure", "method": {"name": "r²SCAN+rVV10, from cells of slightly less and more volume with the shape and atoms relaxed, at 0 K", "program": "dft", "known_error": "In our tests of r²SCAN on nine mostly stiff crystals without moments, the gap's dE/d ln V was on average 1.0 eV from the measured one and its dE/dP 7 meV per GPa, though a soft crystal's error per GPa can be many times that."}, "notes": ["The remaining notes are on the crystal's structure and ground state.", "The ground state's two gaps alone don't show whether spin–orbit coupling has inverted the bands.", "Without spin–orbit coupling, the gap in r²SCAN+rVV10 of a compound of Pb, Bi or Po can be far wider than the real one, as it is in PbTe and Bi₂Te₃.", "With spin–orbit coupling a gap in r²SCAN+rVV10 is usually too narrow, unless the bands are inverted, so it needn't be nearer the real one than the gap without."], "caution": "Some of these results are doubtful; see the notes after them.", "values": {"gap_slope_with_pressure_meV_per_GPa": -25.4, "gap_slope_with_log_volume_eV": 1.01, "least_direct_gap_slope_with_log_volume_eV": -4.04, "hydrostatic_bulk_modulus_GPa": 39.9}, "measured": ["The measured bulk modulus is 37 ± 3 GPa, by high-pressure x-ray diffraction, on a single crystal and a powder (Calderón-Cueva et al., arXiv:2606.00785, 2026).", "Crystals usually soften as they warm, so a modulus that is measured at room temperature tends to lie below the true one at 0 K.", "Measured: bulk modulus 36 GPa (resonant ultrasound spectroscopy)."], "structure": {"cell": {"a": 4.735, "c": 7.652}, "sites": [["Ca", "1a", 0, 0, 0], ["Mg", "2d", "1/3", "2/3", 0.3715], ["Bi", "2d", "1/3", "2/3", 0.7591]], "relaxed_in": "r²SCAN+rVV10", "starting_structure": "a measured one from the Crystallography Open Database"}, "ground_state": {"method": "r²SCAN+rVV10", "program": "dft", "energy_above_hull_meV_per_atom": 0, "band_gap_eV": 1.05, "band_gap_with_spin_orbit_eV": 0.47, "magnetic_order": "none"}, "notes_on_the_results": {"notes": ["With 2% less and more volume (steps of 0.02 in ln V), and the shape and atoms relaxed, the pressure changes by +0.83 and −0.76 GPa, which is a bulk modulus of 39.9 GPa. Each 1% of volume changes a by 0.30% and c by 0.39%.", "The r²SCAN+rVV10 gap changes by −21 meV when squeezed and by +20 meV when stretched, so dE/d ln V is 1.01 eV and dE/dP is −25.4 meV per GPa.", "The least direct gap changes by +82 meV when squeezed and by −80 meV when stretched, so its dE/d ln V is −4.04 eV and its dE/dP is 101.2 meV per GPa.", "Spin–orbit coupling more than halves the gap in r²SCAN+rVV10, so these values, which leave it out, may be far off."]}, "run_times": {"this_property": ["r²SCAN+rVV10 relaxation in a fixed cell, 5 runs (5 atoms, 288 k-points): from 15 s (3 steps) to 47 s (4 steps) on 4 vCPUs (AMD EPYC), summing to 2.3 min.", "r²SCAN+rVV10 single point with band energies, 3 runs (5 atoms, 75 k-points, bands at 24 k-points): 8 s each on 4 vCPUs (AMD EPYC), summing to 24 s.", "Together these used 11 vCPU-minutes."]}}